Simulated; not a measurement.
{"formula": "C13H16N4O4S", "space_group": "P-1", "property": "spin–orbit splittings at the band edges", "method": {"name": "r²SCAN with spin–orbit coupling", "program": "dft", "known_error": "In our tests on 11 semiconductors with no atom heavier than tellurium, r²SCAN's split-off energies were typically 5% under the measured ones (in Carrier and Wei, arXiv:cond-mat/0403409), while its gaps are usually too narrow, and its spin splittings have had only one test against measurement (Sakano et al., arXiv:1205.3005)."}, "notes": ["The bands, and so the gap, were made self-consistent with spin–orbit coupling, with no atom moved.", "The crystal has an inversion, which with time reversal keeps every level twofold, so no band's spins are split.", "Coordinates of k are in the reciprocal axes of the conventional cell."], "caution": "The crystal's structure or ground state is in some doubt; see the notes after the results.", "values": {"r²SCAN_gap_without_the_coupling_eV": 1.84, "r²SCAN_gap_with_the_coupling_eV": 1.84, "valence_top_at": "zone-boundary point k = (0.5, 0, 0)", "conduction_bottom_at": "zone-boundary point k = (0.5, 0.5, 0)", "valence_spin_splitting_meV": 0, "valence_spin_splitting_coefficient_α_eV_Å": 0, "conduction_spin_splitting_meV": 0, "conduction_spin_splitting_coefficient_α_eV_Å": 0}, "structure": {"cell": {"a": 4.866, "b": 9.352, "c": 16.034, "alpha": 82.5, "beta": 81.92, "gamma": 85.89}, "sites": [["C", "2i", 0.0622, 0.3356, 0.29], ["C", "2i", 0.1276, 0.5353, 0.1681], ["C", "2i", 0.1803, 0.4801, 0.256], ["C", "2i", 0.2108, 0.3685, 0.4263], ["C", "2i", 0.226, 0.1939, 0.167], ["C", "2i", 0.2458, 0.2174, 0.2502], ["C", "2i", 0.3174, 0.6456, 0.0278], ["C", "2i", 0.3238, 0.5458, 0.3045], ["C", "2i", 0.4051, 0.0935, 0.1279], ["C", "2i", 0.3724, 0.9623, 0.7442], ["C", "2i", 0.4446, 0.1372, 0.2943], ["C", "2i", 0.445, 0.6898, 0.2839], ["C", "2i", 0.3946, 0.9818, 0.8273], ["H", "2i", 0.0694, 0.255, 0.1329], ["H", "2i", 0.0599, 0.7756, 0.5878], ["H", "2i", 0.2087, 0.7521, 0.0258], ["H", "2i", 0.1463, 0.6647, 0.7282], ["H", "2i", 0.2024, 0.5756, 0.9973], ["H", "2i", 0.1847, 1.0408, 0.5295], ["H", "2i", 0.2156, 0.0237, 0.7108], ["H", "2i", 0.3641, 0.7565, 0.3341], ["H", "2i", 0.3921, 0.0733, 0.0638], ["H", "2i", 0.359, 0.9087, 0.4963], ["H", "2i", 0.3911, 0.7437, 0.2239], ["H", "2i", 0.3286, 0.3211, 0.719], ["H", "2i", 0.5257, 0.655, -0.0067], ["H", "2i", 0.4607, 0.1514, 0.3593], ["H", "2i", 0.5366, 0.5734, 0.1327], ["H", "2i", 0.4736, 0.5302, 0.4209], ["O", "2i", 0.0142, 0.1431, 0.8302], ["O", "2i", 0.1054, 0.474, 0.8536], ["O", "2i", 0.2368, 0.9392, 0.5446], ["O", "2i", 0.2327, 0.1077, 0.9404], ["N", "2i", 0.0392, 0.3135, 0.3823], ["N", "2i", 0.2012, 0.0847, 0.8687], ["N", "2i", 0.3434, 0.5857, 0.1144], ["N", "2i", 0.3599, 0.4793, 0.3858], ["S", "2i", 0.2402, 0.3043, 0.5289]], "relaxed_in": "r²SCAN+rVV10", "starting_structure": "a measured one from the Crystallography Open Database"}, "ground_state": {"method": "r²SCAN+rVV10", "program": "dft", "energy_above_hull_meV_per_atom": 258, "magnetic_order": "none"}, "notes_on_the_results": {"notes": ["Without the coupling, neither edge is a threefold level that lies clear of the other bands, so no split-off energy is given.", "The remaining notes are on the crystal's structure and ground state.", "The crystal's relaxation moved far from the starting structure.", "Its volume ends 6% smaller than in the measured structure from which it began. The calculation leaves out thermal and zero-point expansion.", "In our tests on crystals of molecules, so narrow a gap in r²SCAN+rVV10 was typically 25 to 40% narrower than HSE06's, which may itself be too narrow."]}, "run_times": {"this_property": ["r²SCAN single point, 2 runs (76 atoms): 9 s (16 k-points) and 38 s (56 k-points) on 16 vCPUs.", "r²SCAN single point with band energies, 2 runs (76 atoms, 16 k-points): 17 s (bands at 45 k-points) and 18 s (bands at 57 k-points) on 16 vCPUs (AMD EPYC).", "r²SCAN+SOC single point with band energies (76 atoms, 16 k-points, with a search for the band edges over many further k-points): 22 s on 16 vCPUs (AMD EPYC).", "Together these used 28 vCPU-minutes."]}}